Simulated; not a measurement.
{"property": "capture of carriers at a defect's level", "host": "silicon", "formula": "Si", "space_group": "Fd-3m", "defect": "an interstitial Fe", "symbol": "Fe_i", "level": "(+1/0)", "series": ["Capture at the levels of Fe_i in silicon", "Capture at the (+1/0) level of Fe_i in silicon, alone and with a neighbouring defect", "Capture at the (+1/0) level of interstitials in silicon", "Capture at the (+1/0) level of interstitial Fe, in several hosts"], "method": "Every value is calculated by DFT, and not measured, in our plane-wave PAW DFT code. Each is under its method's name: the screened hybrid HSE06; DD-r²SCAN, which is r²SCAN with a share of 1/ε∞ = 0.089 of unscreened exact exchange; the middle-range hybrid HISS; or plain r²SCAN, whose gap is too narrow. The cell has 216 sites, on r²SCAN's lattice, with a shifted 2×2×2 k-mesh and smooth cutoffs centred on 390 eV (HSE06 and HISS) and 510 eV (DD-r²SCAN and r²SCAN). Each charge's start came from a search of many sites, shapes and spins in r²SCAN and HSE06, on an earlier build. HSE06 relaxed those starts. To find two states that a downhill path joins, one charge's structure is then given the other charge and relaxed. Each method relaxed both states at those spins, and followed each along the line through the minima, with closed shells kept unpolarised. Lower electronic states were searched for at both minima's structures, and not at the other points. The points take a looser SCF tolerance than the default, which moved a test's energy by under 0.2 meV. Where the carrier leaves its orbital on the defect, the difference of the two curves is extended as a straight line. Levels have Kumagai and Oba's correction (Phys. Rev. B 89, 195205), and count from that method's own band edges. Cross-sections follow Alkauskas, Yan and Van de Walle (Phys. Rev. B 90, 075202), on each method's anharmonic curves. All take HSE06's electron–phonon coupling with the bands within 26 meV of the edge, uncorrected for the cell's charge, and a point charge's Sommerfeld factor at HSE06's harmonic mean mass. That analysis is by our own code. There is no spin–orbit coupling, dispersion term, vibrational entropy or narrowing of the gap by vibrations.", "lab_check": {"result": "This kind missed most of the marks that were set before it was compared with measurements. Only its levels passed. The figures are HSE06's, mostly for Si, Ge and GaN, and no gate oxide or silicon nitride was checked.", "levels": "Passed in HSE06 and DD-r²SCAN, and missed in the other two. 55 of 57 were found, and missed by 0.13 eV on average (10% of the gap), and by up to 0.67. DD-r²SCAN's missed by 0.13, HISS's by 0.18 and r²SCAN's by 0.28. Differences within a host missed by 0.14 eV, which is 90% of their mean size, though those over 0.2 eV had the right sign in 93% of pairs. The only three in oxides (Ga₂O₃ and ZnO) were all about 0.4 eV too shallow (34 to 71% of their depth). HSE06's gaps of GaN and AlN are 8% too narrow, and the other hybrids' 5 to 16% too wide. Oxides' gaps may be further off.", "relaxation_energies": "Missed. 20 were too large by 0.17 eV on average (53% of the measured mean), as an offset and not a factor, and the other hybrids' were larger still. In GaN about 0.07 eV of that comes from how the measured ones are defined. Changes within a host were good to 28%, and those over 0.1 eV had the right sign in 96% of pairs. Ten phonon energies were 37% too low, largely as they leave out the ions beyond the cell.", "light": "Missed. All 16 energies were too low, by 0.45 eV on average (17%; DD-r²SCAN's missed by 12% and HISS's by 11%) and by up to 1.3 in ZnO, though changes over 0.2 eV within a host all had the right sign. Ten widths in GaN were within 11% on average, but their order was unreliable.", "cross_sections": "Missed badly. 30 of 44 got a value. The 16 that release under three times their relaxation energy were off by a median factor of 10, and by up to 10⁵. The other 14 were off by a median factor of about 6,000, and by up to 10¹⁰ or more, nearly all too low, as were all 7 at attractive centres.", "barriers": "Missed. The cross-sections' own had a value for only 11, which missed by 0.02 eV on average, or as much as their size. Of the 16 classical barriers on the curves, 8 were under 0.1 eV, and the rest were 0.12 to 2.3 eV. So a high barrier or a small cross-section here doesn't show that the real capture is slow."}, "known_error": "A random sample, of 69 levels of 25 defects, was repeated in HSE06 in a cell about twice as large, at one k-point. In gaps over 2 eV the levels moved by 0.3% of the gap on average, the relaxation energies by 1.5% of their mean and the barriers by 5% of theirs. In narrower gaps those were 1.3%, 7% and 27%, the last mostly in a few cases. Cross-sections typically moved under twofold, but at worst by over 10⁵ (in Ge). By the later, fuller set of those repeats, about one in nine distances between the minima, and one in seven Huang–Rhys factors, moved by 10% or more. Searching 26 crossings in all coordinates changed their barriers by about 20% of their mean, and lowered 5 by over 0.1 eV. In a small cell, VASP's HSE06 repeated 172 sums of the two relaxation energies to 0.3% of their mean in the wider gaps, and to 0.5% in the narrower. In one more it ended in another electronic state, and was 55% higher. A barrier that rests on an extended curve is rough. Searching 61 defects again, with three times the random moves, found a lower state at 7 of their 183 stable charges (4%).", "definitions": "Q is the mass-weighted distance along the straight line from the higher charge's minimum (x = 0) to the lower's (x = 1). A charge's relaxation energy is its energy at the other's structure above its own minimum. Its phonon energy is from the cell's curvature along Q about that minimum, and its Huang–Rhys factor counts the phonons in its relaxation. A barrier on the curves is the least classical energy at which the two states meet, with the carrier at its band's edge. Tunnelling or a crossing off the line can make a real activation energy far lower, and a repulsive centre's field adds to it. Marcus's is (released − λ)²/4λ, for the mean relaxation energy λ, where the two are within twofold. A capture is inverted if it releases more than the final charge's relaxation energy. Light's energies are vertical ones, between the level and that band's edge. They're given where they lie in the gap and both charges keep the carrier on the defect, and don't show that it glows. A width is at half height, for a Gaussian. It takes one vibration along the line for all those in the cell, and so is narrower than they would give wherever soft and stiff ones both take part. A cross-section is for direct capture by many phonons alone, into one final structure, and is the coefficient over √(3kT/m), with the density-of-states mass. It leaves out capture through excited or hydrogen-like states, other vibrations, Auger capture and light, so a real one can be far larger. The carrier is taken to be in its band, though many oxides trap holes by themselves. A host's atom between the sites, with an empty site beside it, has sometimes just swung aside by about 1 Å, with its bonds whole. A small v is a vacancy.", "notes_with_values_in_HSE06_unless_they_name_another_method": ["Some of these results are doubtful; see the notes after them."], "band_gap_eV": {"HSE06": 1.14, "DD-r²SCAN": 1.15, "HISS": 1.42, "r²SCAN": 0.77}, "level_above_valence_band_eV": {"HSE06": 0.75, "DD-r²SCAN": 0.51, "HISS": 1.15, "r²SCAN": 0.14}, "distance_between_the_minima_u½Å": {"HSE06": 1.09, "DD-r²SCAN": 1.11, "HISS": 1.09, "r²SCAN": 1.07}, "longest_move_of_an_atom_Å": {"HSE06": 0.1, "DD-r²SCAN": 0.1, "HISS": 0.11, "r²SCAN": 0.1}, "states": [{"charge": 1, "net_spin_μB": 3, "structure_in_HSE06": "One Fe lies between the sites, with 10 Si at 2.42 to 2.79 Å.", "relaxation_energy_eV": {"HSE06": 0.1, "DD-r²SCAN": 0.1, "HISS": 0.12, "r²SCAN": 0.08}, "phonon_energy_meV": {"HSE06": 26, "DD-r²SCAN": 25, "HISS": 29, "r²SCAN": 24}, "Huang_Rhys_factor": {"HSE06": 3.9, "DD-r²SCAN": 3.9, "HISS": 4.2, "r²SCAN": 3.3}}, {"charge": 0, "net_spin_μB": 2, "structure_in_HSE06": "One Fe lies between the sites, with 10 Si at 2.39 to 2.73 Å.", "relaxation_energy_eV": {"HSE06": 0.1, "DD-r²SCAN": 0.1, "HISS": 0.12, "r²SCAN": 0.08}, "phonon_energy_meV": {"HSE06": 27, "DD-r²SCAN": 26, "HISS": 29, "r²SCAN": 25}, "Huang_Rhys_factor": {"HSE06": 3.7, "DD-r²SCAN": 3.7, "HISS": 4.0, "r²SCAN": 3.3}}], "electron_capture": {"reaction": "Fe_i(+1) + e⁻ → Fe_i(0)", "centre": "attractive", "energy_released_eV": {"HSE06": 0.4, "DD-r²SCAN": 0.64, "HISS": 0.27, "r²SCAN": 0.63}, "barrier_rests_on_an_extended_curve_in": "DD-r²SCAN and r²SCAN", "barrier_on_the_curves_eV": {"HSE06": 0.25, "DD-r²SCAN": 0.92, "HISS": 0.05, "r²SCAN": 1.2}, "Marcus's_barrier_eV": {"HSE06": 0.21, "DD-r²SCAN": 0.74, "HISS": 0.05, "r²SCAN": 0.95}, "emitted_light_eV": {"HSE06": 0.3, "DD-r²SCAN": 0.54, "HISS": 0.15, "r²SCAN": 0.55}, "its_width_at_0_K_eV": {"HSE06": 0.12, "DD-r²SCAN": 0.12, "r²SCAN": 0.1}, "absorbed_light_that_frees_the_carrier_eV": {"HSE06": 0.5, "DD-r²SCAN": 0.73, "HISS": 0.39, "r²SCAN": 0.71}, "doubts_on_the_cross_section": "In HSE06 the capture releases over three times its relaxation energy, where one vibration gives far too little, and other routes usually take over. An attractive centre often captures much faster through its hydrogen-like states.", "direct_multiphonon_cross_section_at_300_K_cm²": {"HSE06": 1.1e-16, "DD-r²SCAN": 3.5e-22, "HISS": 8.1e-15, "r²SCAN": 5.2e-24}, "its_range_among_the_hybrids_in_decades": 7.4, "in_HSE06": {"coupling_eV_per_u½Å": 0.014, "coupling_taken_at": "Fe_i(0)", "Sommerfeld_factor_at_300_K": 7.4, "coefficient_at_300_K_cm³_per_s": 2.4e-09, "cross_section_cm²": {"150 K": 2.6e-17, "450 K": 3.3e-16}, "its_activation_energy_near_300_K_eV": 0.07}}, "hole_capture": {"reaction": "Fe_i(0) + h⁺ → Fe_i(+1)", "centre": "neutral", "energy_released_eV": {"HSE06": 0.75, "DD-r²SCAN": 0.51, "HISS": 1.15, "r²SCAN": 0.14}, "barrier_rests_on_an_extended_curve_in": "HSE06, DD-r²SCAN, HISS and r²SCAN", "barrier_on_the_curves_eV": {"HSE06": 1.11, "DD-r²SCAN": 0.48, "HISS": 2.48, "r²SCAN": 0.01}, "Marcus's_barrier_eV": {"HSE06": 1.02, "DD-r²SCAN": 0.44, "HISS": 2.24, "r²SCAN": 0.01}, "emitted_light_eV": {"HSE06": 0.64, "DD-r²SCAN": 0.41, "HISS": 1.03, "r²SCAN": 0.06}, "its_width_at_0_K_eV": {"HSE06": 0.13, "DD-r²SCAN": 0.12, "HISS": 0.14}, "absorbed_light_that_frees_the_carrier_eV": {"HSE06": 0.85, "DD-r²SCAN": 0.61, "HISS": 1.27, "r²SCAN": 0.22}, "doubts_on_the_cross_section": "In HSE06 the capture releases over three times its relaxation energy, where one vibration gives far too little, and other routes usually take over.", "direct_multiphonon_cross_section_at_300_K_cm²": {"HSE06": 2e-23, "DD-r²SCAN": 6.6e-19, "HISS": "under 1e-24"}, "in_HSE06": {"coupling_eV_per_u½Å": 0.037, "coupling_taken_at": "Fe_i(0)", "Sommerfeld_factor_at_300_K": 1.0, "coefficient_at_300_K_cm³_per_s": 3e-16, "cross_section_cm²": {"150 K": "under 1e-24", "450 K": 7.6e-22}, "its_activation_energy_near_300_K_eV": 0.22}}, "agreement_between_methods": {"the_level_lies": {"in the gap's upper half": "HSE06 and HISS", "in the gap's lower half": "DD-r²SCAN and r²SCAN"}, "the_lower_barrier_on_the_curves_is": {"the electron's": "HSE06 and HISS", "the hole's": "DD-r²SCAN and r²SCAN"}, "the_electron's_capture_is": {"inverted": "HSE06, DD-r²SCAN, HISS and r²SCAN"}, "the_hole's_capture_is": {"inverted": "HSE06, DD-r²SCAN, HISS and r²SCAN"}, "range_of_λ_among_the_hybrids_as_percent_of_its_mean": 20}, "atoms_in_HSE06": {"orbital_that_takes_the_carrier": "By Löwdin's projections at x = 0.5 and one k-point, which can make like atoms differ, it has 65% on Fe1 (mostly d), 5% on Si6 (mostly p) and 5% on Si7 (mostly p), and 3% on the half of the atoms that is furthest from the defect.", "bonds_and_near_distances_that_change_most_Å_from_+1_to_0": ["Si4–Fe1 2.467 → 2.394", "Si10–Fe1 2.789 → 2.733", "Si9–Fe1 2.788 → 2.734", "Si8–Fe1 2.787 → 2.735", "Si5–Si2 2.425 → 2.377", "Si6–Si1 2.425 → 2.376"], "columns": "atom | place at x = 0, in Å from the defect's middle | move to x = 1, in Å | moments at x = 0 and 1, in μB", "nearest_atoms": ["Fe1 | 0.00 0.00 0.00 | 0.02 -0.02 -0.02 | 2.66 2.15", "Si1 | 1.42 1.35 -1.43 | -0.02 0.01 0.02 | 0.04 0.02", "Si2 | 1.42 -1.43 1.35 | -0.03 0.02 0.01 | 0.04 0.02", "Si3 | -1.35 -1.42 -1.42 | -0.01 0.02 0.02 | 0.04 0.02", "Si4 | -1.43 1.42 1.42 | 0.06 -0.06 -0.06 | 0.02 0.02", "Si5 | 0.00 0.00 2.70 | 0.02 -0.02 0.01 | 0.02 -0.02", "Si6 | 0.00 2.71 0.00 | 0.02 0.01 -0.02 | 0.02 -0.02", "Si7 | -2.71 0.00 0.00 | -0.01 -0.02 -0.02 | 0.02 -0.02", "Si8 | 2.79 -0.03 -0.03 | -0.04 0.01 0.01 | 0.00 -0.02", "Si9 | 0.02 -2.79 -0.02 | -0.01 0.04 0.01 | 0.00 -0.02", "Si10 | 0.02 -0.02 -2.79 | -0.01 0.01 0.04 | 0.00 -0.02", "Si11 | -2.77 2.77 2.77 | 0.05 -0.05 -0.05 | 0.01 0.00"]}, "curves_in_HSE06": {"columns": "x | Q in u½Å | the cell's energy in eV above its own minimum, of Fe_i(+1) | of Fe_i(0). Brackets mark a point that the curve leaves out, as one charge's electrons are changing their state there or before it, and a dash one that wasn't obtained.", "points": ["-5.53 | -6.05 | 2.580 | –", "-3.96 | -4.33 | 1.382 | (1.830)", "-2.52 | -2.76 | 0.584 | 1.120", "-1.18 | -1.29 | 0.133 | 0.454", "0.00 | 0.00 | 0.000 | 0.100", "0.25 | 0.27 | 0.006 | 0.057", "0.50 | 0.55 | 0.025 | 0.026", "0.75 | 0.82 | 0.057 | 0.007", "1.00 | 1.09 | 0.103 | 0.000", "2.17 | 2.38 | (0.370) | 0.149", "3.33 | 3.65 | – | 0.617", "4.45 | 4.88 | – | 1.417", "5.59 | 6.12 | – | 2.619"]}, "host_crystal": {"primitive_cell_Å": ["0.0000 2.7221 -2.7221", "-2.7221 -2.7221 0.0000", "0.0000 2.7221 2.7221"], "supercell_matrix": [[-3, -6, -3], [-3, 0, 3], [-3, 0, -3]], "nearest_image_Å": 16.3, "means_over_directions_in_HSE06": {"optical_permittivity": 11.22, "static_permittivity": 11.2}, "masses_of_one_band_and_valley_in_HSE06": {"electron": {"density_of_states": 0.32, "harmonic_mean": 0.26}, "hole": {"density_of_states": 0.57, "harmonic_mean": 0.22}}}, "run_times": ["HSE06 relaxation and search for lower electronic states in our DFT code, 2 runs (217 atoms): 42 to 76 s each on one H200.", "HSE06 relaxation and search for lower electronic states in our DFT code (217 atoms): 42 s on one H100.", "HSE06 in our DFT code: both charges' relaxations, the points of both curves, and the searches for lower electronic states (217 atoms): 590 s on one H200.", "HSE06 relaxation of the perfect supercell, and band edges in the primitive cell, in our DFT code (216 atoms): 16 s on one H200.", "HSE06 electron–phonon couplings with the band edges in our DFT code (217 atoms): 241 s on one H200.", "DD-r²SCAN in our DFT code: both charges' relaxations, the points of both curves, and the searches for lower electronic states (217 atoms): 1,013 s on one H100.", "DD-r²SCAN relaxation of the perfect supercell, and band edges in the primitive cell, in our DFT code (216 atoms): 21 s on one H200.", "HISS in our DFT code: both charges' relaxations, the points of both curves, and the searches for lower electronic states (217 atoms): 698 s on one H200.", "HISS relaxation of the perfect supercell, and band edges in the primitive cell, in our DFT code (216 atoms): 29 s on one H200.", "r²SCAN in our DFT code: both charges' relaxations, the points of both curves, and the searches for lower electronic states (217 atoms): 3,093 s on 32 vCPUs (AMD EPYC).", "r²SCAN relaxation of the perfect supercell, and band edges in the primitive cell, in our DFT code (216 atoms): 48 s on 32 vCPUs (AMD EPYC)."]}